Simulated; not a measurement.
{"formula": "LiRuF4", "space_group": "P2_1/c", "property": "band gap", "method": {"name": "HSE06, without phonons or spin–orbit coupling", "program": "dft", "known_error": "In our one test on a magnet of a 4d or 5d metal HSE06's gap was about 2 eV wider than the measured one, and in 44 magnetic insulators of 3d metals it missed by 0.7 eV on average."}, "notes": ["The least direct gap is taken within one spin.", "HSE06's band edges were sought on its k-mesh, at points where the ground state's bands lie at or near their edges, and where its own levels pointed to a narrower gap. So a place that symmetry doesn't fix is usually taken from those bands, and is only rough.", "Excitations within a partly filled d shell can absorb light far below this gap.", "An atomic sphere holds only a third to three quarters of a 4d or 5d ion's spin.", "Coordinates of k are in the reciprocal axes of the conventional cell.", "The remaining notes are on the crystal's structure and ground state.", "r²SCAN can choose the wrong magnetic order, or give one to a crystal that really has none."], "caution": "The crystal's structure or ground state is in some doubt; see the notes after the results.", "values": {"band_gap_eV": 2.83, "gap_type": "indirect", "valence_top_at": "near k = (0.53, 0, −0.13)", "conduction_bottom_at": "zone-boundary point k = (0, 0.5, 0)", "least_direct_gap_eV": 2.86, "least_direct_gap_at": "zone-boundary point k = (0.5, 0, 0)", "sizes_of_the_largest_moments_within_atomic_spheres_μB": {"Ru": 0.64}}, "structure": {"cell": {"a": 5.51, "b": 4.726, "c": 5.549, "beta": 112.4}, "sites": [["Li", "2a", 0, 0, 0], ["Ru", "2d", 0.5, 0, 0.5], ["F", "4e", 0.1521, 0.1788, 0.3573], ["F", "4e", 0.3592, 0.6784, 0.6365]], "relaxed_in": "r²SCAN", "starting_structure": "a calculated one from the Alexandria database"}, "ground_state": {"method": "r²SCAN", "program": "dft", "energy_above_hull_meV_per_atom": 34, "band_gap_eV": 0.99, "magnetic_order": "ferromagnetic", "kind_of_order_is_decided_in_this_method": false}, "notes_on_the_results": {"notes": ["Both edges belong to the minority spin.", "The remaining notes are on the crystal's structure and ground state.", "The magnetic order is undecided, since the lowest states are too close to rank with confidence.", "The ground state leaves out spin–orbit coupling, which is strong on Ru, and can change or remove the moments, and with them the order and any gap."]}, "run_times": {"this_property": ["HSE06 single point with band energies (12 atoms, 75 k-points, bands at 14 k-points, spin-polarised): 70 s on 16 vCPUs (Intel Xeon)."]}}